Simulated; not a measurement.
{"formula": "LiYCuIn", "space_group": "F-43m", "property": "relaxed structure and formation energy", "method": {"name": "r²SCAN", "program": "dft", "known_error": "On alloys and other crystals with few anions or none in our tests, it missed measured formation enthalpies by 0.05 eV per atom and volumes by 1.5% on average. Its competing phases and elements may have used any of our builds. Put on one zero, their energies agreed within 0.13 meV per atom in nine of ten, but about one magnetic run in fifty ended in another state."}, "notes": ["A learned potential took the relaxation's first steps, and DFT finished it. No distortion of lower symmetry was looked for, except any that an order of spins or orbitals brings, so the crystal may be unstable against one.", "The hull is built from a list of measured and predicted phases of these elements, in the same method. Most of those were relaxed by a learned potential and then loosely by DFT, which in a few left the potential's cell as it was.", "In our tests the cohesive energies of 22 transition metals missed by 0.4 eV per atom on average, and a compound carries its elements' errors in proportion.", "The states at the Fermi level are averaged over about 0.1 eV.", "Our list of phases has no other structure of this formula, so none was compared."], "structure": {"cell": {"a": 6.652}, "sites": [["Li", "4a", 0, 0, 0], ["Y", "4c", 0.25, 0.25, 0.25], ["Cu", "4b", 0.5, 0.5, 0.5], ["In", "4d", 0.75, 0.75, 0.75]], "relaxed_in": "r²SCAN", "before_relaxation": {"source": "a calculated one from the Open Quantum Materials Database", "space_group": "F-43m", "cell": {"a": 6.678}, "sites": [["Li", "4a", 0, 0, 0], ["Y", "4c", 0.25, 0.25, 0.25], ["Cu", "4b", 0.5, 0.5, 0.5], ["In", "4d", 0.75, 0.75, 0.75]]}}, "values": {"formation_energy_eV_per_atom": -0.432, "energy_above_hull_meV_per_atom": 0, "cohesive_energy_eV_per_atom": 3.43, "band_gap_eV": 0.0, "states_at_fermi_level_per_eV_per_atom": 0.16, "unenhanced_sommerfeld_coefficient_mJ_per_K2_per_mol_of_atoms": 0.38, "density_g_per_cm3": 6.19, "volume_Å3_per_atom": 18.4, "magnetic_order": "none", "dimensions_of_bonding": 3, "is_polar": false, "nearest_neighbours_Å": {"Li–In": 2.88, "Y–Cu": 2.88}, "neighbours": {"Li": "4 In at 2.88 Å, 4 Y at 2.88 Å and 6 Cu at 3.33 Å", "Y": "4 Cu at 2.88 Å, 4 Li at 2.88 Å and 6 In at 3.33 Å", "Cu": "4 Y at 2.88 Å, 4 In at 2.88 Å and 6 Li at 3.33 Å", "In": "4 Li at 2.88 Å, 4 Cu at 2.88 Å and 6 Y at 3.33 Å"}, "lowest_mixture_of_other_formulas": [{"formula": "Y2Cu2In", "space_group": "P4/mbm", "share_of_atoms": 0.625, "formation_energy_eV_per_atom": -0.433, "structure_is_from": "the Materials Project"}, {"formula": "Li2In", "space_group": "Cmcm", "share_of_atoms": 0.375, "formation_energy_eV_per_atom": -0.356, "structure_is_from": "the Materials Project"}], "energy_above_that_mixture_meV_per_atom": -28}, "notes_on_the_results": {"notes": ["The formation energy is relative to bcc Li, hcp Y (ferromagnetic in r²SCAN, unlike the real metal; the moments lower that metal by about 40 meV per Y atom), fcc Cu and tetragonal In.", "The relaxed crystal is itself among the listed phases, one from OQMD.", "No lower state came from starting with parallel spins.", "It has no gap, as the valence and conduction bands overlap, by at least 0.22 eV."]}, "run_times": {"relaxation_and_ground_state": ["The learned potential PET-MAD, first guess at the structure, which DFT may not use (4 atoms): 14 s on 4 vCPUs (AMD EPYC).", "r²SCAN single point, 4 runs (4 atoms): from 3 s (432 k-points, light settings) to 7 s (432 k-points, spin-polarised, light settings) on 4 vCPUs (Intel Xeon), summing to 21 s.", "r²SCAN relaxation, 2 runs (4 atoms, 4 steps): 8 s (8×8×8 k-mesh) and 20 s (14×14×14 k-mesh) on 4 vCPUs (Intel Xeon).", "r²SCAN single point with band energies, 3 runs (4 atoms, 9×9×9 k-mesh): from 4 s (bands at 13 k-points) to 15 s (bands at 333 k-points) on 4 vCPUs (Intel Xeon), summing to 29 s.", "Together these used 6.1 vCPU-minutes."]}}